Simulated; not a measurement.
{"formula": "Y2Pt5Cu2Au", "space_group": "P4/mbm", "property": "electric field gradients and quadrupole couplings", "method": {"name": "r²SCAN", "program": "dft", "known_error": "These runs use's own PAW data, which differ from the ground state's."}, "notes": ["The gradients are for atoms at rest. Vzz is the tensor's principal value of largest size. A coupling is the size of eQVzz/h, for the isotope's tabulated quadrupole moment Q (Stone, IAEA, INDC(NDS)-0833, 2021). A site's number counts its element's sites in the structure's order.", "Spin–orbit coupling is left out, which can move the gradients at and beside Pt and Au. In our tests it moved some heavy elements' by next to nothing, and Bi's in Bi₂Se₃ by over half."], "caution": "Some of these results are doubtful; see the notes after them.", "structure": {"cell": {"a": 9.226, "c": 3.954}, "sites": [["Y", "4g", 0.1789, 0.6789, 0], ["Pt", "2c", 0, 0.5, 0.5], ["Pt", "8j", 0.0689, 0.208, 0.5], ["Cu", "4g", 0.3809, 0.8809, 0], ["Au", "2a", 0, 0, 0]], "relaxed_in": "r²SCAN", "starting_structure": "a calculated one from the Alexandria database"}, "values": {"sites": {"Y": {"Vzz_1e21_V_per_m2": -3.28, "asymmetry": 0.8}, "Pt1": {"Vzz_1e21_V_per_m2": -23.4, "asymmetry": 0.33}, "Pt2": {"Vzz_1e21_V_per_m2": -15.9, "asymmetry": 0.19}, "Cu": {"Vzz_1e21_V_per_m2": -6.47, "asymmetry": 0.45, "isotope": "63Cu", "quadrupole_coupling_size_MHz": 34.4, "highest_NQR_line_MHz": 17.8}, "Au": {"Vzz_1e21_V_per_m2": -12.3, "asymmetry": 0.0, "Vzz_axis": "along c", "isotope": "197Au", "quadrupole_coupling_size_MHz": 163, "highest_NQR_line_MHz": 81.6}}}, "ground_state": {"method": "r²SCAN", "program": "dft", "energy_above_hull_meV_per_atom": 34, "magnetic_order": "none"}, "notes_on_the_results": {"notes": ["By Löwdin's projections in the DFT code, Au's d orbitals hold 9.65 electrons, and dxy + dx²−y² − (dxz + dyz)/2 − dz² is +0.03, with z along the axis of Vzz. These counts move charge from anions to cations, so they compare only between sites with like neighbours, and to about 0.03 electron. A positive imbalance makes Vzz more positive, but uneven p orbitals, which aren't counted, often outweigh it.", "The gradient at Pt1 and Pt2 is what is left of large parts that cancel.", "The gradient at Au is less sure than the known error says. Those of linear gold(I) were 11 to 38% too small, and those of square-planar gold(III) up to 1.9 mm/s off, most of all where the measured one is near zero.", "At Y, Pt1, Pt2 and Cu, a coarser mesh of k-points may change the gradient by up to a quarter, or by 0.04 × 10²¹ V/m² where it is small.", "We haven't compared a gradient at Pt1 and Pt2 with measurement, so the known error doesn't cover it.", "Where the asymmetry is near 1, Vzz's sign and axis say little."]}, "run_times": {"this_property": ["r²SCAN single point with electric field gradients (20 atoms, 550 k-points): 2.0 min on 4 vCPUs (Intel Xeon).", "r²SCAN single point with electric field gradients on a coarser k-mesh as a check (20 atoms, 256 k-points): 65 s on 4 vCPUs (Intel Xeon).", "r²SCAN single point (20 atoms, 256 k-points): 35 s on 16 vCPUs (Intel Xeon).", "Together these used 22 vCPU-minutes."]}}